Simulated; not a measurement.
{"formula": "Ca2Ir5SnSi2", "space_group": "P4/mbm", "property": "Bader charges", "method": {"name": "r²SCAN, with Bader's analysis of the density", "program": "our DFT code", "known_error": "In our tests on over 100 crystals, our DFT code's and VASP's mean charges of an element differed by 0.01 e in the median, and by about 0.3 e at most, in perchlorates, where our DFT code's match a calculation with all the electrons."}, "notes": ["Sites are numbered by element in the order of the structure's list, and are given only where an element's atoms differ by 0.05 e or more.", "A Bader charge is not an oxidation state: in a salt it's usually smaller, and in an alloy it also counts how the atoms share the space.", "Our own script averages the atoms' charges, and gives any maximum of the density on a bond between two like atoms of a non-metal or metalloid to those atoms.", "Electrons between the atoms, as in an electride, count as an atom's unless the density has a maximum there.", "The values leave out spin–orbit coupling."], "structure": {"cell": {"a": 9.785, "c": 3.465}, "sites": [["Ca", "4g", 0.1751, 0.6751, 0], ["Ir", "2c", 0, 0.5, 0.5], ["Ir", "8j", 0.0691, 0.2163, 0.5], ["Sn", "2a", 0, 0, 0], ["Si", "4g", 0.3769, 0.8769, 0]], "relaxed_in": "r²SCAN", "starting_structure": "a calculated one from the Alexandria database"}, "values": {"mean_charges_e": {"Ca": 1.38, "Ir": -1.2, "Sn": 0.67, "Si": 1.28}, "charges_of_unlike_sites_e": {"Ir1": -1.24, "Ir2": -1.19}, "mean_basin_volumes_Å3": {"Ca": 11.5, "Ir": 21.7, "Sn": 17.0, "Si": 8.6}}, "ground_state": {"method": "r²SCAN", "program": "our DFT code", "energy_above_hull_meV_per_atom": 85, "magnetic_order": "none"}, "run_times": {"this_property": ["Our DFT code, r²SCAN single point with Bader charges (20 atoms, 252 k-points): 23 s on 16 vCPUs (Intel Xeon)."]}}